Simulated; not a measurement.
{"formula": "Ti2Rh6B", "space_group": "Fm-3m", "property": "surface energy and work function", "of": {"face": "(1 1 0)", "termination": "2 Rh, with Ti2Rh2B at 1.34 Å beneath it as cut"}, "method": {"name": "r²SCAN on a slab", "program": "dft", "known_error": "In our r²SCAN tests, work functions were 0.2 eV too low on average and up to 0.7 (37 faces of 16 crystals), and five elements' mean surface energies within 21% of measurement; compounds' are untested."}, "notes": ["The surface stress is rough: in our test on one face of a metal, it went from 0.8 to 1.9 N/m with the mesh and the thickness.", "The cut parts a slightly buckled plane of atoms, and a face that ends in the whole plane can have very different values.", "The cut breaks 27.6 Rh–Rh (2.86 Å), 27.6 Ti–Rh (2.77 Å) and 9.2 Rh–B (2.02 Å) bonds per nm², for the two new faces together.", "The slab is bare and stoichiometric. A learned potential (PET-OMat) chose its cut and starting positions, from which r²SCAN relaxed it. A reconstruction may have been missed, and no other thickness was tried."], "structure": {"cell": {"a": 7.835}, "sites": [["Ti", "8c", 0.25, 0.25, 0.25], ["Rh", "24e", 0.2582, 0, 0], ["B", "4a", 0, 0, 0]], "relaxed_in": "r²SCAN", "starting_structure": "a calculated one from the Materials Project", "slab": {"atoms": 36, "thickness_A": 11.1, "surface_cell": {"a": 5.54, "b": 7.84, "gamma": 90.0}}}, "values": {"surface_energy_J_per_m2": 2.61, "work_function_eV": 4.32, "tensile_surface_stress_averaged_over_directions_N_per_m": 2.1, "outer_atoms_move_out_from_slab_middle_A": {"Rh": -0.19}}, "ground_state": {"method": "r²SCAN", "program": "dft", "energy_above_hull_meV_per_atom": 0, "magnetic_order": "none"}, "notes_on_the_results": {"notes": ["Another cut of this face gives 2.75 J/m²."]}, "run_times": {"this_property": ["The learned potential PET-OMat, first guess at the structure, which DFT may not use (9 atoms): 9 s on 4 vCPUs (Intel Xeon).", "The learned potential PET-OMat, screening and relaxations of candidate slabs, 3 runs (at most 112 atoms): from 27 s (1 face) to 63 s (7 faces) on 16 vCPUs (Intel Xeon), summing to 2.2 min.", "r²SCAN relaxation in a fixed cell, 3 runs (cell with vacuum): from 27 s (27 atoms, 49 k-points, 5 steps) to 3.9 min (36 atoms, 35 k-points, 6 steps) on 4 vCPUs, summing to 5.9 min.", "r²SCAN single point, 6 runs: from 47 s (27 atoms, 100 k-points, cell with vacuum) to 2.5 min (9 atoms, 1,680 k-points) on 4 vCPUs, summing to 8.1 min.", "r²SCAN relaxation in a fixed cell (36 atoms, 35 k-points, cell with vacuum, 5 steps): 51 s on 16 vCPUs (Intel Xeon).", "r²SCAN single point (36 atoms, 70 k-points, cell with vacuum): 37 s on 16 vCPUs (Intel Xeon).", "Together these used 1.9 vCPU-hours.", "These runs were for 4 cuts of its faces together."]}}